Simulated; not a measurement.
{"formula": "FeRhAs", "space_group": "P2_1/m", "property": "altermagnetism and spin splitting", "method": {"name": "r²SCAN", "program": "dft", "known_error": "Its classing of a given order agreed with a second analysis for all 137 antiferromagnets in our tests, so it is as sure as the calculated order and structure."}, "notes": ["These values belong to the calculated collinear order, which may well not be the real one, and another order would have others.", "The remaining notes are on the crystal's structure and ground state.", "r²SCAN puts the magnetic metals Cr, Fe and Co too low in energy beside many of their compounds, so one that has been made can seem unstable, most of all where that element is among its competing phases.", "In square sheets of Fe in tetrahedra, r²SCAN gives moments that are too large, and often a gap. Real crystals with such sheets are mostly metals, with smaller moments or, as in FeSe and LiFeAs, no magnetic order.", "r²SCAN can give a metal moments that are too large, or that the real one lacks, and can choose the wrong order."], "caution": "The crystal's structure or ground state is in some doubt; see the notes after the results.", "structure": {"cell": {"a": 3.625, "b": 3.555, "c": 6.409, "beta": 92.28}, "sites": [["Fe", "2e", 0.2228, 0.25, 0.0085], ["Rh", "2e", 0.7591, 0.25, 0.6371], ["As", "2e", 0.7349, 0.25, 0.2644]], "relaxed_in": "r²SCAN", "starting_structure": "a guess, made by putting other elements into another crystal's structure, and relaxing or resizing it with learned potentials"}, "values": {"is_altermagnet": false, "largest_spin_moment_within_a_sphere_μB": 2.62}, "ground_state": {"method": "r²SCAN", "program": "dft", "energy_above_hull_meV_per_atom": 141, "magnetic_order": "antiferromagnetic"}, "notes_on_the_results": {"notes": ["In the calculated order, spins are parallel out to 2.40 Å, and opposed in all of the Fe–Fe pairs at 2.69 Å and in none at 3.56 Å. The real crystal's pattern can be another.", "It isn't an altermagnet, since a translation takes one spin's atoms to the other's, which makes the two spins' bands the same at every k-point. None of the orders that were searched is one.", "The remaining notes are on the crystal's structure and ground state.", "The crystal's relaxation began in space group P4/nmm with 6 atoms in the primitive cell, and didn't keep that symmetry.", "Learned potentials relaxed some other structures of this formula and put them higher, and DFT didn't calculate them, so one may still be lower.", "Against the structure on which the magnetic orders were first compared, the lowest one's relaxation strains the crystal by up to 2.7% and shifts atoms by up to 0.11 Å."]}}